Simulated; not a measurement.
{"series": "Permittivity and gap: perovskite SrTiO₃ with 4 M for Sr in 8 formula units, with its cations in a quasi-random order, as a (001) film at +1% biaxial strain", "what_changes": "M", "about": "These values are gathered from the members' own records, and the series may have further members that aren't given here. A pair of members is compared in the methods that have both. The methods disagree on it if two put it in opposite orders, each by more than any stated margin, and it's otherwise too close to tell if one is within that margin. Signs are counted likewise. A percentage is null where the mean size is within the margin. Agreement between methods doesn't show that they're right.", "quantities": [{"quantity": "1000 over the static permittivity normal to the film", "methods_and_checks": ["DFT in VASP at 0 K, in small ordered cells, from structures that the learned potential PET-MAD proposed. Each functional has its own relaxations. A ferroelectric cell's permittivity is that of one frozen domain. So a dopant or strain that makes it more polar can lower it here, and yet raise it at room temperature, by bringing the Curie point nearer. No such permittivity has a check against measurements. Of the checks against measurements that bear on such cells, r²SCAN+rVV10 passed 2 and missed 4, as the members' records say. It missed the check of changes with doping and alloying. A doped cell is one arrangement in one shape of cell, either of which can decide the sign of a change. Undoped SrTiO₃ is slightly ferroelectric here in r²SCAN+rVV10 and PBEsol, but not in the LDA, so a change that undoes this can raise its permittivity. The real crystal isn't polar even when cold, because of its ions' quantum motion, which is left out here."], "members": [{"member": "Ba", "note": "As the cell repeats, its added Ba atoms form an endless network of sites under 4 Å apart. By formal charges, its ions' shifts give a polarisation in µC/cm² of 21.8 in r²SCAN+rVV10, 22.7 in PBEsol and 18.7 in the LDA. Its own record lists a doubt.", "r²SCAN+rVV10": 3.3, "PBEsol": 3.2, "LDA": 4.7}, {"member": "Ca", "note": "As the cell repeats, its added Ca atoms form an endless network of sites under 4 Å apart. Its own record lists a doubt."}]}, {"quantity": "1000 over the mean static permittivity", "methods_and_checks": ["DFT in VASP at 0 K, in small ordered cells, from structures that the learned potential PET-MAD proposed. Each functional has its own relaxations. A ferroelectric cell's permittivity is that of one frozen domain. So a dopant or strain that makes it more polar can lower it here, and yet raise it at room temperature, by bringing the Curie point nearer. No such permittivity has a check against measurements. Of the checks against measurements that bear on such cells, r²SCAN+rVV10 passed 2 and missed 4, as the members' records say. It missed the check of changes with doping and alloying. A doped cell is one arrangement in one shape of cell, either of which can decide the sign of a change. Undoped SrTiO₃ is slightly ferroelectric here in r²SCAN+rVV10 and PBEsol, but not in the LDA, so a change that undoes this can raise its permittivity. The real crystal isn't polar even when cold, because of its ions' quantum motion, which is left out here."], "members": [{"member": "Ba", "note": "As the cell repeats, its added Ba atoms form an endless network of sites under 4 Å apart. By formal charges, its ions' shifts give a polarisation in µC/cm² of 21.8 in r²SCAN+rVV10, 22.7 in PBEsol and 18.7 in the LDA. Its own record lists a doubt.", "r²SCAN+rVV10": 7.4, "PBEsol": 6.9, "LDA": 8.0}, {"member": "Ca", "note": "As the cell repeats, its added Ca atoms form an endless network of sites under 4 Å apart. Its own record lists a doubt."}]}, {"quantity": "the permittivity between fields of ±1 MV/cm normal to the film", "methods_and_checks": ["DFT in VASP at 0 K, in small ordered cells, from structures that the learned potential PET-MAD proposed. Each functional has its own relaxations. Of the checks against measurements that bear on such cells, r²SCAN+rVV10 passed none and missed 1, as the members' records say. A doped cell is one arrangement in one shape of cell, either of which can decide the sign of a change."], "members": [{"member": "Ba", "note": "As the cell repeats, its added Ba atoms form an endless network of sites under 4 Å apart. Its own record lists a doubt.", "r²SCAN+rVV10": 163.0, "PBEsol": 167.0, "LDA": 150.0}, {"member": "Ca", "note": "As the cell repeats, its added Ca atoms form an endless network of sites under 4 Å apart. Its own record lists a doubt."}]}, {"quantity": "the gap, in eV", "methods_and_checks": ["DFT in VASP at 0 K, in small ordered cells, from structures that the learned potential PET-MAD proposed. Each functional has its own relaxations, but for the hybrids and any G₀W₀, which are on the r²SCAN+rVV10 structures. Of the checks against measurements that bear on such cells, HSE06 passed 1 and missed none, as the members' records say. A doped cell is one arrangement in one shape of cell, either of which can decide the sign of a change."], "members": [{"member": "Ba", "note": "As the cell repeats, its added Ba atoms form an endless network of sites under 4 Å apart. Its own record lists a doubt.", "r²SCAN+rVV10": 2.5, "PBEsol": 2.1, "LDA": 1.99, "HSE06": 3.61, "dielectric-dependent hybrid": 3.6}, {"member": "Ca", "note": "As the cell repeats, its added Ca atoms form an endless network of sites under 4 Å apart. Its own record lists a doubt.", "r²SCAN+rVV10": 2.52, "PBEsol": 2.19, "LDA": 2.11, "HSE06": 3.67, "dielectric-dependent hybrid": 3.69}], "agreement": {"margin": 0.02, "all methods": {"on_each_member's_sign": {"agree": 2, "disagree": 0}, "on_each_pair's_order": {"agree": 0, "disagree": 0, "too_close_to_tell": 1}}, "PBEsol against r²SCAN+rVV10": {"on_each_member's_sign": {"agree": 2, "disagree": 0}, "on_each_pair's_order": {"agree": 0, "disagree": 0, "too_close_to_tell": 1}, "mean_difference": -0.365, "mean_absolute_difference_as_percent_of_the_mean_size": 14.5, "mean_absolute_difference_in_changes_between_members_as_percent_of_their_mean_size": 350.0}, "LDA against r²SCAN+rVV10": {"on_each_member's_sign": {"agree": 2, "disagree": 0}, "on_each_pair's_order": {"agree": 0, "disagree": 0, "too_close_to_tell": 1}, "mean_difference": -0.46, "mean_absolute_difference_as_percent_of_the_mean_size": 18.3, "mean_absolute_difference_in_changes_between_members_as_percent_of_their_mean_size": 500.0}, "HSE06 against r²SCAN+rVV10": {"on_each_member's_sign": {"agree": 2, "disagree": 0}, "on_each_pair's_order": {"agree": 0, "disagree": 0, "too_close_to_tell": 1}, "mean_difference": 1.13, "mean_absolute_difference_as_percent_of_the_mean_size": 45.0, "mean_absolute_difference_in_changes_between_members_as_percent_of_their_mean_size": 200.0}, "dielectric-dependent hybrid against r²SCAN+rVV10": {"on_each_member's_sign": {"agree": 2, "disagree": 0}, "on_each_pair's_order": {"agree": 0, "disagree": 0, "too_close_to_tell": 1}, "mean_difference": 1.14, "mean_absolute_difference_as_percent_of_the_mean_size": 45.2, "mean_absolute_difference_in_changes_between_members_as_percent_of_their_mean_size": 350.0}}}]}